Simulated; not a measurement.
{"formula": "Cu2UO2(PO4)2", "space_group": "C2/m", "property": "magnetic ordering temperature, exchange couplings and magnons", "method": {"name": "r²SCAN+U (U = 3 eV on Cu) fit to collinear orders' energies, with a classical Monte Carlo", "program": "The DFT code and UppASD 6.0.2", "known_error": "Our tests had too few crystals with such spins to give its error."}, "notes": ["These values belong to the calculated collinear order, which may well not be the real one, and another order would have others.", "The couplings are from the energies of collinear orders, with the relaxed crystal held. 15 runs were made, in cells of up to 30 atoms. The k-meshes have 24 to 48 points.", "Without a U, this fit gave KCuF₃ five times its measured temperature, so with spins on Cu its temperatures may be far too high.", "The model leaves out anisotropy, which can hold a collinear order against a small gain.", "The Curie–Weiss temperature is much rougher than an ordering temperature, and can have the wrong sign where couplings compete.", "A coupling's neighbours are the number of such pairs that an atom of its first site has, on average.", "With the same couplings, quantum spins S would have mean-field and Curie–Weiss temperatures (S + 1)/S times as large as these classical ones.", "With a U the couplings and magnons may still be too strong. Classical spins order too low, which can hide that in the temperature.", "The values leave out spin–orbit coupling.", "The remaining notes are on the crystal's structure and ground state.", "In our tests on ten oxides and oxychlorides of divalent Cu, the gap in r²SCAN with a U missed measured ones by 0.4 eV on average, and was from 1.0 too narrow to 0.4 too wide.", "With spin–orbit coupling a gap in r²SCAN+U is usually too narrow, so it needn't be nearer the real one than the gap without.", "r²SCAN+U can choose the wrong magnetic order, or give one to a crystal that really has none."], "caution": "Some of these results are doubtful; see the notes after them.", "values": {"neel_temperature_K": null, "mean_field_temperature_K": null, "curie_weiss_temperature_K": -25, "model_keeps_the_order": false, "magnon_bandwidth_meV": null, "mean_spins_with_what_they_induce_μB": {"Cu": 1.0}, "chief_couplings": [{"pair": "Cu–Cu", "distance_Å": 2.88, "neighbours": 2, "spins": "half opposed", "J_meV": -0.35}, {"pair": "Cu–Cu", "distance_Å": 5.05, "neighbours": 2, "spins": "opposed", "J_meV": -2.79}, {"pair": "Cu–Cu", "distance_Å": 5.75, "neighbours": 2, "spins": "opposed", "J_meV": -0.31}, {"pair": "Cu–Cu", "distance_Å": 5.81, "neighbours": 4, "spins": "half opposed", "J_meV": 0.09}]}, "structure": {"cell": {"a": 14.134, "b": 5.755, "c": 5.052, "beta": 108.09}, "sites": [["Cu", "4e", 0.25, 0.25, 0], ["U", "2c", 0, 0, 0.5], ["P", "4i", 0.3515, 0, 0.5856], ["O", "4i", 0.0958, 0, 0.8352], ["O", "4i", 0.2804, 0, 0.2792], ["O", "4i", 0.2862, 0, 0.783], ["O", "8j", 0.0859, 0.281, 0.3627]], "relaxed_in": "r²SCAN+U (U = 3 eV on Cu)", "starting_structure": "a calculated one from the Materials Project"}, "ground_state": {"method": "r²SCAN+U", "program": "dft", "energy_above_hull_meV_per_atom": 0, "magnetic_order": "antiferromagnetic"}, "notes_on_the_results": {"notes": ["They are fitted to E = −Σ J e·e over pairs of unit vectors, so a positive J favours parallel spins. There are 6 couplings, out to 7.3 Å, which take in those of longer bonds. Of the couplings, 2 are too small to tell from none, and taken as none. The fit misses the energies by 0.01 meV per spin, where those energies span 6.4 meV per spin.", "All of one atom's couplings add up to: Cu +6.21 meV. In such a sum each counts as positive where it favours this order. In the model, parallel spins lie 6.4 meV per spin above this order, with the structure held.", "Cooled in UppASD, the model ends in a spiral or canted state, 0.11 meV per spin below this order. That gain is 3.4% of the cooled state's energy. In that state the Cu–Cu pairs at 2.88 Å that are parallel in this order have a mean cosine of −0.43, and the Cu–Cu pairs at 5.81 Å that are opposed in this order have a mean cosine of +0.43.", "In a classical Monte Carlo (UppASD) the cooled state orders at 6.7 K, against 25 K in mean field. Since that state isn't the collinear order that was calculated, neither of its temperatures is given as a value. In one direction its order has next to no stiffness, since its layers or chains are hardly coupled or since couplings cancel, and a lone layer or chain of such spins never quite orders. So the Monte Carlo's figure is only an estimate: the temperature at which the order spreads across the finite sample that was simulated, or across one of its layers. Whether and where the real crystal orders would depend on its anisotropy and on quantum fluctuations, which are left out."]}, "run_times": {"this_property": ["r²SCAN+U single point, 13 runs (30 atoms, spin-polarised): from 18 s (30 k-points) to 34 s (3×3×3 k-mesh) on 16 vCPUs (AMD EPYC), summing to 5.8 min.", "r²SCAN+U single point, 2 runs (15 atoms, 48 k-points, spin-polarised): 32 to 41 s each on 4 vCPUs (AMD EPYC).", "UppASD, classical Heisenberg Monte Carlo temperature scan with the model's ground state (4 spins and 20 couplings per cell, supercells of some thousands of spins): 70 s on 16 vCPUs (AMD EPYC).", "Together these used 1.9 vCPU-hours."]}}